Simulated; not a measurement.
{"formula": "TcSO6F", "space_group": "P2_1/c", "property": "Bader charges", "method": {"name": "r²SCAN+rVV10, with Bader's analysis of the density", "program": "our DFT code", "known_error": "In our tests on over 100 crystals, our DFT code's and VASP's mean charges of an element differed by 0.01 e in the median, and by about 0.3 e at most, in perchlorates, where our DFT code's match a calculation with all the electrons."}, "notes": ["Sites are numbered by element in the order of the structure's list, and are given only where an element's atoms differ by 0.05 e or more.", "A Bader charge is not an oxidation state: in a salt it's usually smaller, and in an alloy it also counts how the atoms share the space.", "Our own script averages the atoms' charges, and gives any maximum of the density on a bond between two like atoms of a non-metal or metalloid to those atoms.", "The remaining notes are on the crystal's structure and ground state.", "The gap in r²SCAN+rVV10 is typically 20 to 30% too narrow, by our tests."], "values": {"mean_charges_e": {"Tc": 2.62, "S": 4.12, "O": -1.0, "F": -0.72}, "charges_of_unlike_sites_e": {"O1": -0.63, "O2": -0.66, "O3": -0.64, "O4": -1.36, "O5": -1.36, "O6": -1.37}, "mean_basin_volumes_Å3": {"Tc": 9.4, "S": 3.5, "O": 15.0, "F": 14.7}}, "structure": {"cell": {"a": 6.812, "b": 7.949, "c": 8.811, "beta": 97.99}, "sites": [["Tc", "4e", 0.2358, 0.1567, 0.1562], ["S", "4e", 0.4023, 0.7315, 0.5634], ["O", "4e", 0.0615, 0.1026, 0.2633], ["O", "4e", 0.1392, 0.1177, 0.974], ["O", "4e", 0.2531, 0.1337, 0.6681], ["O", "4e", 0.3377, 0.6129, 0.6713], ["O", "4e", 0.4626, 0.141, 0.3647], ["O", "4e", 0.4611, 0.6564, 0.427], ["F", "4e", 0.2148, 0.668, 0.0014]], "relaxed_in": "r²SCAN+rVV10", "starting_structure": "a calculated one from the Materials Project"}, "ground_state": {"method": "r²SCAN+rVV10", "program": "our DFT code", "energy_above_hull_meV_per_atom": 0, "magnetic_order": "none"}, "run_times": {"this_property": ["Our DFT code, r²SCAN+rVV10 single point with Bader charges (36 atoms, 90 k-points): 34 s on 16 vCPUs (AMD EPYC)."]}}